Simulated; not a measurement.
{"formula": "Y3Sc4", "space_group": "Immm", "property": "Bader charges", "method": {"name": "r²SCAN, with Bader's analysis of the density", "program": "our DFT code", "known_error": "In our tests on over 100 crystals, our DFT code's and VASP's mean charges of an element differed by 0.01 e in the median, and by about 0.3 e at most, in perchlorates, where our DFT code's match a calculation with all the electrons."}, "notes": ["Sites are numbered by element in the order of the structure's list, and are given only where an element's atoms differ by 0.05 e or more.", "A Bader charge is not an oxidation state: in a salt it's usually smaller, and in an alloy it also counts how the atoms share the space.", "Our own script averages the atoms' charges, and gives any maximum of the density on a bond between two like atoms of a non-metal or metalloid to those atoms.", "Electrons between the atoms, as in an electride, count as an atom's unless the density has a maximum there."], "caution": "The crystal's structure or ground state is in some doubt; see the notes after the results.", "structure": {"cell": {"a": 3.48, "b": 4.666, "c": 24.693}, "sites": [["Y", "2a", 0, 0, 0], ["Y", "4i", 0, 0, 0.1445], ["Sc", "4i", 0, 0, 0.2817], ["Sc", "4i", 0, 0, 0.4281]], "relaxed_in": "r²SCAN", "starting_structure": "a calculated one from the Alexandria database"}, "values": {"mean_charges_e": {"Y": 0.48, "Sc": -0.36}, "charges_of_unlike_sites_e": {"Sc1": -0.28, "Sc2": -0.44}, "mean_basin_volumes_Å3": {"Y": 26.7, "Sc": 30.1}}, "ground_state": {"method": "r²SCAN", "program": "our DFT code", "energy_above_hull_meV_per_atom": 98, "magnetic_order": "antiferromagnetic"}, "notes_on_the_results": {"notes": ["The remaining notes are on the crystal's structure and ground state.", "DFT often gives a metal weak moments that the real one lacks, so this one's may not be real."]}, "run_times": {"this_property": ["Our DFT code, r²SCAN single point with Bader charges (14 atoms, 324 k-points, spin-polarised): 2.3 min on 16 vCPUs (AMD EPYC)."]}}